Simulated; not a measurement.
{"formula": "LaZnSn", "space_group": "P-6m2", "property": "relaxed structure and formation energy", "method": {"name": "r²SCAN", "program": "dft", "known_error": "On alloys and other crystals with few anions or none in our tests, it missed measured formation enthalpies by 0.05 eV per atom and volumes by 1.5% on average. Its competing phases and elements may have used any of our builds. Put on one zero, their energies agreed within 0.13 meV per atom in nine of ten, but about one magnetic run in fifty ended in another state."}, "notes": ["A learned potential took the relaxation's first steps, and DFT finished it. No distortion of lower symmetry was looked for, except any that an order of spins or orbitals brings, so the crystal may be unstable against one.", "The values with spin–orbit coupling rest on a further run, with no atom moved. All the others leave it out.", "The hull is built from a list of measured and predicted phases of these elements, in the same method. Most of those were relaxed by a learned potential and then loosely by DFT, which in a few left the potential's cell as it was.", "The states at the Fermi level are averaged over about 0.1 eV.", "A label such as La1 counts that element's sites, in the structure's order.", "The formation energy is relative to double hcp La, hcp Zn and grey Sn.", "r²SCAN puts grey tin, the reference for Sn, about 0.1 eV per atom too far below white tin, the metal (against the real difference in Mehl et al., arXiv:2010.07168). So a metal's formation energy can be about 0.1 eV too high for each Sn atom, as our fit to measured intermetallics also finds, with a wide scatter. That changes its energy above the hull only where elemental Sn is a competing phase."], "values": {"formation_energy_eV_per_atom": -0.742, "energy_above_hull_meV_per_atom": 28, "cohesive_energy_eV_per_atom": 3.63, "band_gap_eV": 0.0, "states_at_fermi_level_per_eV_per_atom": 0.62, "unenhanced_sommerfeld_coefficient_mJ_per_K2_per_mol_of_atoms": 1.46, "density_g_per_cm3": 6.78, "volume_Å3_per_atom": 26.37, "magnetic_order": "none", "formation_energy_with_spin_orbit_eV_per_atom": -0.744, "band_gap_with_spin_orbit_eV": 0.0, "states_at_fermi_level_with_spin_orbit_per_eV_per_atom": 0.62, "dimensions_of_bonding": 3, "is_polar": false, "nearest_neighbours_Å": {"Zn–Sn": 2.62, "La–Zn": 3.16, "La–Sn": 3.34}, "neighbours": {"La1": "6 Zn at 3.16 Å and 6 Sn at 3.51 Å", "La2": "6 Sn (3 at 3.34 and 3 at 3.45 Å) and 6 Zn (3 at 3.45 and 3 at 3.72 Å)", "Zn1": "3 Sn at 2.62 Å and 6 La at 3.45 Å", "Zn2": "3 Sn at 2.68 Å, 6 La (3 at 3.16 and 3 at 3.72 Å) and 1 Zn at 3.52 Å", "Sn1": "3 Zn at 2.62 Å and 6 La at 3.45 Å", "Sn2": "3 Zn at 2.68 Å and 6 La (3 at 3.34 and 3 at 3.51 Å)"}, "lowest_mixture_of_other_formulas": [{"formula": "La2Zn5Sn", "space_group": "Cmcm", "share_of_atoms": 0.533, "formation_energy_eV_per_atom": -0.521, "structure_is_from": "the Materials Project"}, {"formula": "La3Sn4", "space_group": "Cmcm", "share_of_atoms": 0.467, "formation_energy_eV_per_atom": -0.861, "structure_is_from": "the Materials Project"}], "energy_above_that_mixture_meV_per_atom": -62}, "structure": {"cell": {"a": 4.538, "c": 13.306}, "sites": [["La", "1a", 0, 0, 0], ["La", "2g", 0, 0, 0.3312], ["Zn", "1d", "1/3", "2/3", 0.5], ["Zn", "2i", "2/3", "1/3", 0.1324], ["Sn", "1f", "2/3", "1/3", 0.5], ["Sn", "2h", "1/3", "2/3", 0.1757]], "relaxed_in": "r²SCAN", "before_relaxation": {"source": "a calculated one from the Alexandria database", "space_group": "P-6m2", "cell": {"a": 4.602, "c": 12.953}, "sites": [["La", "1a", 0, 0, 0], ["La", "2g", 0, 0, 0.3309], ["Zn", "1d", "1/3", "2/3", 0.5], ["Zn", "2i", "2/3", "1/3", 0.1284], ["Sn", "1f", "2/3", "1/3", 0.5], ["Sn", "2h", "1/3", "2/3", 0.1767]]}}, "notes_on_the_results": {"notes": ["The crystal lies 28 meV per atom above another structure of this formula, one from the Materials Project in space group P6_3/mmc. That structure has a formation energy of −0.770 eV per atom and 26.3 Å³ per atom, and is listed with 12 atoms in its primitive cell. On its own mesh of k-points, that structure's gap is zero in r²SCAN. The Materials Project or the COD lists a sample in that space group.", "No lower state came from starting with parallel or opposed spins. The relaxation ended with a net 0.25 μB in its cell of 9 atoms, which counts as only a trace, so the final run had no spin."]}, "run_times": {"relaxation_and_ground_state": ["The learned potential PET-MAD, first guess at the structure, which DFT may not use (9 atoms): 12 s on 4 vCPUs (Intel Xeon).", "r²SCAN single point, 8 runs (9 atoms): from 12 s (192 k-points, light settings) to 29 s (484 k-points) on 4 vCPUs (AMD EPYC), summing to 2.4 min.", "r²SCAN single point, 3 runs (18 atoms, spin-polarised, light settings): from 15 s (96 k-points) to 19 s (128 k-points) on 16 vCPUs (AMD EPYC), summing to 51 s.", "r²SCAN relaxation (9 atoms, 192 k-points, spin-polarised, 6 steps): 25 s on 16 vCPUs (AMD EPYC).", "r²SCAN single point with band energies (9 atoms, 243 k-points, bands at 101 k-points): 15 s on 16 vCPUs (AMD EPYC).", "r²SCAN single point with density of states (9 atoms, 147 k-points, 1,176-point k-mesh for the density of states): 26 s on 4 vCPUs (AMD EPYC).", "r²SCAN+SOC single point with density of states (9 atoms, 147 k-points, 1,176-point k-mesh for the density of states): 33 s on 16 vCPUs (AMD EPYC).", "Together these used 45 vCPU-minutes."]}}